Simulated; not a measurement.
{"material": "Ge₀.₉₀₆₂₅Sn₀.₀₉₃₇₅/Zn₀.₅Cd₀.₅S₀.₂₅Se₀.₇₅ on In₀.₆₈₇₅Al₀.₃₁₂₅P(110)", "family": "junctions between semiconductors of different families", "design": {"substrate": "In0.6875Al0.3125P", "face": "110", "first": "Ge0.90625Sn0.09375", "second": "Zn0.5Cd0.5S0.25Se0.75"}, "junction": "Ge₀.₉₀₆₂₅Sn₀.₀₉₃₇₅/Zn₀.₅Cd₀.₅S₀.₂₅Se₀.₇₅ on In₀.₆₈₇₅Al₀.₃₁₂₅P(110)", "substrate": "In0.6875Al0.3125P", "face": "110", "method": "VASP. Each layer is strained to the substrate's lattice and relaxed in r²SCAN+rVV10. Its band edges are HSE06's, plus the shift that spin–orbit coupling gives the valence edge in r²SCAN. A superlattice of the two, relaxed in r²SCAN, lines them up. An alloy's conduction edge is the centre of its lowest unfolded valley. Its valence edge comes from the centre of its cell's three top levels, split again by the standard three-band formula, with its parents' calculated splitting under this strain and the cell's own strength of spin–orbit coupling.", "check_against_measurements": {"summary": "Against 14 measured junctions between families, the barrier for holes missed by 0.38 eV on average and by up to 0.75. Ten have germanium or its tin alloy as one side, six of them from one laboratory, and all ten steps came out too large in size. Only two join a III–V to a II–VI, and both came out about 0.2 eV too small. The other two, with silicon and copper chloride, came out 0.6 eV too small, and silicon-rich layers were left out of these rules after that was seen. Ten were measured on (001), where the offset depends on the interface's make-up, and all were calculated on (110). Barriers for electrons missed by 0.34 on average, their changes were no better than predicting none, and the gaps weren't scored.", "properties": {"barrier for holes": {"bar": "missed, with values 0.38 eV off on average against a bar of 0.34, though its error in a change is 0.17 where predicting no change has 0.49", "least_change_taken_as_resolved": "0.65 eV"}}, "failed": {"barrier for electrons": "an error in a change of 0.34 eV, against a bar of 0.17 and 0.33 for predicting no change"}}, "limits": "The atoms are at rest and the interfaces abrupt. Each layer is taken as coherent and uniform, whether or not it could be grown so. This method's gaps are mostly too small, by up to about 0.3 eV in cubic III–V compounds, 0.5 in cubic II–VI ones and 0.9 in ZnO, so it can close a narrow gap that is really open. Real interfaces between families mix and dope each other, which is left out. Against the centre of the top levels in cells of 256 atoms, in r²SCAN without spin–orbit coupling, an alloy's valence edge was mostly within 0.04 eV, but up to 0.12 too low in alloys of very unlike anions, whose highest, partly localised level lay up to 0.18 above it. The small cell also mixes the valleys, so the conduction edge can lie 0.3 eV above the cell's lowest level, and is then uncertain by about 0.1.", "definition": "A barrier is the step in energy that a carrier meets in passing from the first layer into the second, as the mean of the superlattice's two interfaces. For electrons it is the second layer's conduction edge less the first's, and for holes the first layer's valence edge less the second's.", "barriers_eV": {"HSE06": {"electrons": -0.012, "holes": 1.609}, "HSE06 with spin–orbit coupling": {"electrons": -0.012, "holes": 1.617}}, "alignment_as_calculated": "of type II, with electrons in the second layer and holes in the first, whose edges lie 0.29 eV apart (within the method's error of touching), though its smaller barrier is near enough to zero for the method's error to change the type", "first_layer": {"material": "Ge0.90625Sn0.09375", "cell": "one special quasirandom structure of 32 atoms", "unstrained_a_by_Vegards_law_A": 5.733, "mean_strain_in_plane_percent": 0.35, "strain_along_growth_axis_percent": 0.02, "mean_tensile_stress_in_plane_GPa": 0.4, "mean_bond_lengths_A": {"Ge–Ge": 2.467, "Ge–Sn": 2.586, "Sn–Sn": 2.718}, "band_gap_eV": {"HSE06": 0.394, "HSE06 with spin–orbit coupling": 0.298}, "HSE06_valleys_above_conduction_edge_eV": {"Γ": [0.0], "L": [0.17, 0.15, 0.19, 0.19], "Δ": [0.55, 0.55, 0.53], "X": [0.72, 0.69, 0.66]}, "splitting_of_top_two_valence_bands_from_its_parents_under_this_strain_eV": 0.028, "small_cells_own_highest_level_above_the_valence_edge_eV": 0.006, "structure_before_relaxing": {"cell_A": [[8.136, 0.0, 0.0], [0.0, 11.506, 0.0], [0.0, 0.0, 8.091]], "symbols": ["Ge", "Ge", "Ge", "Ge", "Ge", "Ge", "Ge", "Ge", "Ge", "Ge", "Ge", "Ge", "Ge", "Ge", "Sn", "Ge", "Ge", "Ge", "Ge", "Ge", "Ge", "Ge", "Ge", "Ge", "Ge", "Ge", "Ge", "Ge", "Ge", "Sn", "Ge", "Sn"], "positions_A": [[0.0, 0.0, 1.011], [0.0, 1.438, 3.034], [2.034, 2.876, 3.034], [2.034, 4.315, 1.011], [0.0, 0.0, 5.057], [0.0, 1.438, 7.079], [2.034, 2.876, 7.079], [2.034, 4.315, 5.057], [0.0, 5.753, 1.011], [0.0, 7.191, 3.034], [2.034, 8.63, 3.034], [2.034, 10.068, 1.011], [0.0, 5.753, 5.057], [0.0, 7.191, 7.079], [2.034, 8.63, 7.079], [2.034, 10.068, 5.057], [4.068, 0.0, 1.011], [4.068, 1.438, 3.034], [6.102, 2.876, 3.034], [6.102, 4.315, 1.011], [4.068, 0.0, 5.057], [4.068, 1.438, 7.079], [6.102, 2.876, 7.079], [6.102, 4.315, 5.057], [4.068, 5.753, 1.011], [4.068, 7.191, 3.034], [6.102, 8.63, 3.034], [6.102, 10.068, 1.011], [4.068, 5.753, 5.057], [4.068, 7.191, 7.079], [6.102, 8.63, 7.079], [6.102, 10.068, 5.057]]}, "structure_after_relaxing": {"cell_A": [[8.136, 0.0, 0.0], [0.0, 11.506, 0.0], [0.0, 0.0, 8.109]], "symbols": ["Ge", "Ge", "Ge", "Ge", "Ge", "Ge", "Ge", "Ge", "Ge", "Ge", "Ge", "Ge", "Ge", "Ge", "Sn", "Ge", "Ge", "Ge", "Ge", "Ge", "Ge", "Ge", "Ge", "Ge", "Ge", "Ge", "Ge", "Ge", "Ge", "Sn", "Ge", "Sn"], "positions_A": [[-0.011, 0.042, 1.048], [-0.001, 1.486, 3.026], [2.017, 2.874, 3.024], [2.016, 4.29, 1.031], [0.066, 0.122, 5.037], [0.016, 1.466, 7.111], [2.033, 2.899, 7.112], [2.018, 4.292, 5.05], [-0.0, 5.707, 1.032], [0.013, 7.171, 3.025], [2.032, 8.64, 3.036], [2.024, 10.169, 1.112], [-0.018, 5.729, 5.053], [-0.057, 7.096, 7.114], [1.954, 8.716, 7.088], [2.019, 10.181, 4.96], [4.085, 0.022, 1.031], [4.069, 1.485, 3.026], [6.118, 2.854, 3.04], [6.114, 4.27, 1.046], [4.001, 0.099, 5.051], [4.05, 1.464, 7.109], [6.1, 2.875, 7.095], [6.114, 4.271, 5.034], [4.062, 5.629, 1.113], [4.051, 7.161, 3.02], [6.099, 8.545, 2.96], [6.122, 10.08, 1.039], [4.08, 5.654, 4.963], [4.135, 7.094, 7.108], [6.195, 8.62, 7.192], [6.117, 10.083, 5.058]]}}, "second_layer": {"material": "Zn0.5Cd0.5S0.25Se0.75", "cell": "one special quasirandom structure of 32 atoms", "unstrained_a_by_Vegards_law_A": 5.815, "mean_strain_in_plane_percent": -1.07, "strain_along_growth_axis_percent": 0.74, "mean_tensile_stress_in_plane_GPa": -1.1, "mean_bond_lengths_A": {"Cd–S": 2.538, "Cd–Se": 2.621, "Zn–S": 2.343, "Zn–Se": 2.448}, "band_gap_eV": {"HSE06": 1.992, "HSE06 with spin–orbit coupling": 1.903}, "HSE06_valleys_above_conduction_edge_eV": {"Γ": [0.0], "L": [1.63, 1.65, 1.5, 1.51], "X": [1.93, 1.93, 1.77], "Δ": [2.05, 2.05, 1.94]}, "splitting_of_top_two_valence_bands_from_its_parents_under_this_strain_eV": 0.062, "small_cells_own_highest_level_above_the_valence_edge_eV": 0.009, "structure_before_relaxing": {"cell_A": [[8.136, 0.0, 0.0], [0.0, 11.506, 0.0], [0.0, 0.0, 8.277]], "symbols": ["Zn", "Se", "Zn", "Se", "Cd", "Se", "Cd", "S", "Zn", "Se", "Zn", "Se", "Zn", "Se", "Zn", "S", "Cd", "Se", "Cd", "Se", "Cd", "Se", "Cd", "Se", "Zn", "S", "Zn", "Se", "Cd", "Se", "Cd", "S"], "positions_A": [[0.0, 0.0, 1.035], [0.0, 1.438, 3.104], [2.034, 2.876, 3.104], [2.034, 4.315, 1.035], [0.0, 0.0, 5.173], [0.0, 1.438, 7.242], [2.034, 2.876, 7.242], [2.034, 4.315, 5.173], [0.0, 5.753, 1.035], [0.0, 7.191, 3.104], [2.034, 8.63, 3.104], [2.034, 10.068, 1.035], [0.0, 5.753, 5.173], [0.0, 7.191, 7.242], [2.034, 8.63, 7.242], [2.034, 10.068, 5.173], [4.068, 0.0, 1.035], [4.068, 1.438, 3.104], [6.102, 2.876, 3.104], [6.102, 4.315, 1.035], [4.068, 0.0, 5.173], [4.068, 1.438, 7.242], [6.102, 2.876, 7.242], [6.102, 4.315, 5.173], [4.068, 5.753, 1.035], [4.068, 7.191, 3.104], [6.102, 8.63, 3.104], [6.102, 10.068, 1.035], [4.068, 5.753, 5.173], [4.068, 7.191, 7.242], [6.102, 8.63, 7.242], [6.102, 10.068, 5.173]]}, "structure_after_relaxing": {"cell_A": [[8.136, 0.0, 0.0], [0.0, 11.506, 0.0], [0.0, 0.0, 8.285]], "symbols": ["Zn", "Se", "Zn", "Se", "Cd", "Se", "Cd", "S", "Zn", "Se", "Zn", "Se", "Zn", "Se", "Zn", "S", "Cd", "Se", "Cd", "Se", "Cd", "Se", "Cd", "Se", "Zn", "S", "Zn", "Se", "Cd", "Se", "Cd", "S"], "positions_A": [[0.057, -0.078, 1.082], [0.138, 1.408, 3.016], [1.983, 3.005, 3.143], [2.044, 4.453, 1.166], [0.038, -0.172, 5.12], [0.02, 1.265, 7.333], [1.983, 3.023, 7.225], [1.914, 4.344, 5.049], [0.043, 5.861, 1.077], [0.01, 7.207, 3.131], [2.063, 8.563, 3.137], [1.935, 9.889, 1.045], [0.093, 5.785, 5.129], [0.128, 7.075, 7.223], [2.008, 8.609, 7.213], [2.04, 9.767, 5.164], [4.012, -0.029, 1.078], [3.936, 1.557, 3.153], [6.152, 2.928, 3.071], [6.087, 4.597, 1.054], [4.025, -0.17, 5.124], [4.047, 1.418, 7.2], [6.148, 2.949, 7.303], [6.202, 4.464, 5.179], [4.02, 5.92, 1.14], [4.061, 7.323, 3.011], [6.073, 8.553, 3.135], [6.199, 10.03, 1.177], [3.971, 5.837, 5.077], [3.962, 7.188, 7.339], [6.149, 8.624, 7.232], [6.092, 9.891, 5.035]]}}, "superlattice_before_relaxing": {"cell_A": [[8.136, 0.0, 0.0], [0.0, 11.506, 0.0], [0.0, 0.0, 32.788]], "symbols": ["Ge", "Ge", "Ge", "Ge", "Ge", "Ge", "Ge", "Ge", "Ge", "Ge", "Ge", "Ge", "Ge", "Ge", "Sn", "Ge", "Ge", "Ge", "Ge", "Ge", "Ge", "Ge", "Ge", "Ge", "Ge", "Ge", "Ge", "Ge", "Ge", "Sn", "Ge", "Sn", "Ge", "Ge", "Ge", "Ge", "Ge", "Ge", "Ge", "Ge", "Ge", "Ge", "Ge", "Ge", "Ge", "Ge", "Sn", "Ge", "Ge", "Ge", "Ge", "Ge", "Ge", "Ge", "Ge", "Ge", "Ge", "Ge", "Ge", "Ge", "Ge", "Sn", "Ge", "Sn", "Zn", "Se", "Zn", "Se", "Cd", "Se", "Cd", "S", "Zn", "Se", "Zn", "Se", "Zn", "Se", "Zn", "S", "Cd", "Se", "Cd", "Se", "Cd", "Se", "Cd", "Se", "Zn", "S", "Zn", "Se", "Cd", "Se", "Cd", "S", "Zn", "Se", "Zn", "Se", "Cd", "Se", "Cd", "S", "Zn", "Se", "Zn", "Se", "Zn", "Se", "Zn", "S", "Cd", "Se", "Cd", "Se", "Cd", "Se", "Cd", "Se", "Zn", "S", "Zn", "Se", "Cd", "Se", "Cd", "S"], "positions_A": [[8.125, 0.042, 1.048], [8.135, 1.486, 3.026], [2.017, 2.874, 3.024], [2.016, 4.29, 1.031], [0.066, 0.122, 5.037], [0.016, 1.466, 7.111], [2.033, 2.899, 7.112], [2.018, 4.292, 5.05], [8.136, 5.707, 1.032], [0.013, 7.171, 3.025], [2.032, 8.64, 3.036], [2.024, 10.169, 1.112], [8.118, 5.729, 5.053], [8.079, 7.096, 7.114], [1.954, 8.716, 7.088], [2.019, 10.181, 4.96], [4.085, 0.022, 1.031], [4.069, 1.485, 3.026], [6.118, 2.854, 3.04], [6.114, 4.27, 1.046], [4.001, 0.099, 5.051], [4.05, 1.464, 7.109], [6.1, 2.875, 7.095], [6.114, 4.271, 5.034], [4.062, 5.629, 1.113], [4.051, 7.161, 3.02], [6.099, 8.545, 2.96], [6.122, 10.08, 1.039], [4.08, 5.654, 4.963], [4.135, 7.094, 7.108], [6.195, 8.62, 7.192], [6.117, 10.083, 5.058], [8.125, 0.042, 9.157], [8.135, 1.486, 11.135], [2.017, 2.874, 11.134], [2.016, 4.29, 9.141], [0.066, 0.122, 13.146], [0.016, 1.466, 15.22], [2.033, 2.899, 15.221], [2.018, 4.292, 13.159], [8.136, 5.707, 9.141], [0.013, 7.171, 11.134], [2.032, 8.64, 11.145], [2.024, 10.169, 9.222], [8.118, 5.729, 13.162], [8.079, 7.096, 15.224], [1.954, 8.716, 15.197], [2.019, 10.181, 13.069], [4.085, 0.022, 9.14], [4.069, 1.485, 11.136], [6.118, 2.854, 11.149], [6.114, 4.27, 9.155], [4.001, 0.099, 13.16], [4.05, 1.464, 15.219], [6.1, 2.875, 15.204], [6.114, 4.271, 13.144], [4.062, 5.629, 9.222], [4.051, 7.161, 11.129], [6.099, 8.545, 11.07], [6.122, 10.08, 9.148], [4.08, 5.654, 13.072], [4.135, 7.094, 15.217], [6.195, 8.62, 15.301], [6.117, 10.083, 13.167], [0.057, 11.428, 17.3], [0.138, 1.408, 19.234], [1.983, 3.005, 19.362], [2.044, 4.453, 17.384], [0.038, 11.334, 21.338], [0.02, 1.265, 23.551], [1.983, 3.023, 23.443], [1.914, 4.344, 21.267], [0.043, 5.861, 17.295], [0.01, 7.207, 19.349], [2.063, 8.563, 19.355], [1.935, 9.889, 17.264], [0.093, 5.785, 21.347], [0.128, 7.075, 23.441], [2.008, 8.609, 23.431], [2.04, 9.767, 21.382], [4.012, 11.477, 17.297], [3.936, 1.557, 19.371], [6.152, 2.928, 19.289], [6.087, 4.597, 17.272], [4.025, 11.336, 21.342], [4.047, 1.418, 23.418], [6.148, 2.949, 23.521], [6.202, 4.464, 21.397], [4.02, 5.92, 17.359], [4.061, 7.323, 19.229], [6.073, 8.553, 19.353], [6.199, 10.03, 17.395], [3.971, 5.837, 21.295], [3.962, 7.188, 23.558], [6.149, 8.624, 23.45], [6.092, 9.891, 21.254], [0.057, 11.428, 25.585], [0.138, 1.408, 27.519], [1.983, 3.005, 27.646], [2.044, 4.453, 25.669], [0.038, 11.334, 29.623], [0.02, 1.265, 31.836], [1.983, 3.023, 31.728], [1.914, 4.344, 29.552], [0.043, 5.861, 25.58], [0.01, 7.207, 27.634], [2.063, 8.563, 27.64], [1.935, 9.889, 25.548], [0.093, 5.785, 29.632], [0.128, 7.075, 31.726], [2.008, 8.609, 31.716], [2.04, 9.767, 29.667], [4.012, 11.477, 25.581], [3.936, 1.557, 27.656], [6.152, 2.928, 27.574], [6.087, 4.597, 25.557], [4.025, 11.336, 29.627], [4.047, 1.418, 31.703], [6.148, 2.949, 31.806], [6.202, 4.464, 29.682], [4.02, 5.92, 25.643], [4.061, 7.323, 27.514], [6.073, 8.553, 27.638], [6.199, 10.03, 25.68], [3.971, 5.837, 29.58], [3.962, 7.188, 31.843], [6.149, 8.624, 31.735], [6.092, 9.891, 29.538]]}, "superlattice_after_relaxing": {"cell_A": [[8.136, 0.0, 0.0], [0.0, 11.506, 0.0], [0.0, 0.0, 32.788]], "symbols": ["Ge", "Ge", "Ge", "Ge", "Ge", "Ge", "Ge", "Ge", "Ge", "Ge", "Ge", "Ge", "Ge", "Ge", "Sn", "Ge", "Ge", "Ge", "Ge", "Ge", "Ge", "Ge", "Ge", "Ge", "Ge", "Ge", "Ge", "Ge", "Ge", "Sn", "Ge", "Sn", "Ge", "Ge", "Ge", "Ge", "Ge", "Ge", "Ge", "Ge", "Ge", "Ge", "Ge", "Ge", "Ge", "Ge", "Sn", "Ge", "Ge", "Ge", "Ge", "Ge", "Ge", "Ge", "Ge", "Ge", "Ge", "Ge", "Ge", "Ge", "Ge", "Sn", "Ge", "Sn", "Zn", "Se", "Zn", "Se", "Cd", "Se", "Cd", "S", "Zn", "Se", "Zn", "Se", "Zn", "Se", "Zn", "S", "Cd", "Se", "Cd", "Se", "Cd", "Se", "Cd", "Se", "Zn", "S", "Zn", "Se", "Cd", "Se", "Cd", "S", "Zn", "Se", "Zn", "Se", "Cd", "Se", "Cd", "S", "Zn", "Se", "Zn", "Se", "Zn", "Se", "Zn", "S", "Cd", "Se", "Cd", "Se", "Cd", "Se", "Cd", "Se", "Zn", "S", "Zn", "Se", "Cd", "Se", "Cd", "S"], "positions_A": [[8.163, 0.015, 1.167], [8.151, 1.7, 2.977], [2.025, 3.102, 3.053], [2.037, 4.452, 1.032], [0.059, 0.352, 5.017], [0.018, 1.676, 7.105], [2.035, 3.105, 7.141], [2.015, 4.488, 5.084], [8.166, 5.841, 1.15], [0.016, 7.406, 3.054], [2.028, 8.851, 3.046], [2.026, 10.094, 0.932], [8.111, 5.912, 5.047], [8.078, 7.3, 7.097], [1.954, 8.923, 7.076], [2.013, 10.411, 4.953], [4.032, 0.021, 1.18], [4.051, 1.693, 3.017], [6.109, 3.073, 3.036], [6.096, 4.513, 1.067], [4.005, 0.312, 5.046], [4.051, 1.673, 7.101], [6.101, 3.08, 7.125], [6.118, 4.437, 5.06], [4.036, 5.855, 1.15], [4.045, 7.406, 3.036], [6.1, 8.758, 2.998], [6.1, 10.191, 1.023], [4.088, 5.827, 4.935], [4.137, 7.297, 7.073], [6.197, 8.825, 7.215], [6.121, 10.297, 5.088], [8.131, 0.241, 9.14], [8.137, 1.692, 11.109], [2.023, 3.078, 11.147], [2.02, 4.506, 9.161], [0.065, 0.352, 13.13], [0.02, 1.548, 15.275], [2.017, 3.005, 15.122], [2.015, 4.534, 13.154], [8.141, 5.925, 9.13], [0.016, 7.395, 11.116], [2.037, 8.852, 11.174], [2.029, 10.366, 9.229], [8.126, 5.966, 13.129], [8.106, 7.162, 15.274], [1.971, 8.776, 15.127], [2.021, 10.419, 13.104], [4.085, 0.221, 9.11], [4.074, 1.689, 11.084], [6.12, 3.063, 11.138], [6.116, 4.494, 9.161], [4.008, 0.328, 13.106], [4.058, 1.64, 15.163], [6.128, 2.976, 15.049], [6.127, 4.515, 13.108], [4.063, 5.854, 9.212], [4.056, 7.377, 11.132], [6.102, 8.765, 11.109], [6.123, 10.286, 9.173], [4.083, 5.889, 13.086], [4.132, 7.144, 15.351], [6.207, 8.653, 15.244], [6.12, 10.304, 13.224], [0.021, 11.504, 17.165], [0.114, 1.203, 19.302], [1.97, 2.764, 19.359], [2.014, 4.213, 17.335], [0.033, 11.103, 21.37], [0.016, 1.067, 23.554], [1.984, 2.814, 23.406], [1.912, 4.151, 21.236], [0.029, 5.724, 17.199], [0.01, 6.982, 19.333], [2.061, 8.35, 19.393], [1.942, 9.962, 17.484], [0.091, 5.593, 21.349], [0.125, 6.863, 23.453], [1.999, 8.404, 23.463], [2.035, 9.545, 21.418], [4.081, 11.519, 17.133], [3.928, 1.339, 19.418], [6.136, 2.694, 19.293], [6.118, 4.272, 17.177], [4.018, 11.114, 21.373], [4.046, 1.205, 23.446], [6.142, 2.746, 23.483], [6.199, 4.275, 21.364], [4.034, 5.666, 17.39], [4.059, 7.093, 19.267], [6.075, 8.335, 19.322], [6.225, 9.907, 17.374], [3.966, 5.64, 21.349], [3.957, 6.993, 23.591], [6.149, 8.414, 23.423], [6.085, 9.673, 21.221], [0.048, 11.24, 25.59], [0.135, 1.203, 27.53], [1.981, 2.797, 27.625], [2.042, 4.231, 25.643], [0.035, 11.084, 29.601], [0.005, 1.146, 31.76], [2.005, 2.927, 31.769], [1.915, 4.143, 29.515], [0.038, 5.64, 25.588], [0.008, 6.994, 27.634], [2.062, 8.351, 27.603], [1.932, 9.707, 25.551], [0.086, 5.569, 29.639], [0.113, 6.992, 31.721], [2.01, 8.609, 31.795], [2.044, 9.546, 29.62], [4.014, 11.295, 25.634], [3.936, 1.352, 27.731], [6.151, 2.723, 27.561], [6.083, 4.376, 25.536], [4.026, 11.105, 29.687], [4.052, 1.193, 31.804], [6.117, 2.869, 31.911], [6.196, 4.251, 29.673], [4.018, 5.697, 25.649], [4.058, 7.108, 27.503], [6.07, 8.34, 27.573], [6.196, 9.834, 25.64], [3.973, 5.624, 29.57], [3.97, 7.084, 31.802], [6.143, 8.645, 31.777], [6.084, 9.678, 29.455]]}, "run_times": ["r²SCAN+rVV10 relaxation of a strained layer in VASP, 2 runs (32 atoms): 1,923 to 3,033 s each on 16 vCPUs (AMD EPYC).", "r²SCAN and HSE06 levels of a strained layer in VASP, 2 runs (32 atoms): 2,179 to 3,328 s each on 16 vCPUs (AMD EPYC).", "r²SCAN levels of a strained layer, without and with spin–orbit coupling, in VASP, 2 runs (32 atoms): 938 to 952 s each on 16 vCPUs (AMD EPYC).", "r²SCAN relaxation of the superlattice in VASP, 2 runs (128 atoms): 1,690 to 4,568 s each on 60 vCPUs (AMD EPYC)."]}